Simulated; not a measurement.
{"formula": "SrCu2O2", "space_group": "I4_1/amd", "property": "surface energy and band edges", "of": {"face": "(1 0 1)", "terminations": ["O, with 3 Cu at 0.60 Å beneath it as cut", "SrO, with Cu at 0.60 Å beneath it as cut"]}, "method": {"name": "r²SCAN on a slab", "program": "dft"}, "notes": ["The cut breaks 9.8 Sr–O (2.45 to 2.73 Å), 3.3 Cu–Cu (2.73 Å) and 3.3 Cu–O (1.83 Å) bonds per nm², for the two new faces together.", "The Cu–Cu pairs were taken for bonds by their distances alone. Here those atoms are at most weakly bonded to each other, so those pairs are better read as contacts.", "The slab's two sides differ, so its energy and stress are their means, and any pair of numbers is in the order of the terminations.", "The slab is bare and stoichiometric. A learned potential (PET-OMat) chose its cut.", "The remaining notes are on the crystal's structure and ground state.", "r²SCAN binds monovalent Cu in oxides too weakly against divalent Cu and the metal, by about 0.1 eV for each Cu atom in our test against measurement. So it makes Cu₂O unstable against CuO and Cu, though the real one is stable.", "r²SCAN puts Cu's and Ag's filled d levels too high, so such a compound's gap is typically 0.8 to 1.5 eV too narrow, and can close."], "caution": "Some of these results are doubtful; see the notes after them.", "values": {"mean_surface_energy_J_per_m2": null, "ionisation_energy_eV": null, "electron_affinity_eV": null}, "structure": {"origin_choice": 2, "cell": {"a": 5.458, "c": 9.796}, "sites": [["Sr", "4a", 0, 0.75, 0.125], ["Cu", "8d", 0, 0, 0.5], ["O", "8e", 0, 0.25, 0.1251]], "relaxed_in": "r²SCAN", "starting_structure": "a calculated one from the Materials Project", "slab": {"atoms": 50, "thickness_A": 23.8, "surface_cell": {"a": 5.46, "b": 6.24, "gamma": 116.0}}}, "ground_state": {"method": "r²SCAN", "program": "dft", "energy_above_hull_meV_per_atom": 29, "magnetic_order": "none"}, "notes_on_the_results": {"notes": ["As cut, the slab has an electric field inside, from a polar cut or from charge that passes between its sides, and it wasn't relaxed. Another termination of this face needn't have one. Such a field tilts a slab's levels, and makes its energy depend on its thickness. So its figures are unreliable, and none is given as a value."], "on_the_method": {"known_error": "None applies, since it gives no value."}}, "run_times": {"this_property": ["The learned potential PET-OMat, first guess at the structure, which DFT may not use (10 atoms): 8 s on 4 vCPUs (Intel Xeon).", "The learned potential PET-OMat, screening and relaxations of candidate slabs, 3 runs (at most 128 atoms): from 81 s (1 face) to 8.5 min (12 faces) on 16 vCPUs (Intel Xeon), summing to 12 min.", "r²SCAN relaxation in a fixed cell, 6 runs (cell with vacuum): from 68 s (40 atoms, 6 k-points, 5 steps) to 21 min (100 atoms, 9 k-points, 4 steps) on 16 vCPUs (AMD EPYC), summing to 43 min.", "r²SCAN single point, 7 runs: from 5 s (10 atoms, 108 k-points) to 2.7 min (60 atoms, 4 k-points, cell with vacuum) on 4 vCPUs (AMD EPYC), summing to 6.5 min.", "r²SCAN single point, 9 runs: from 13 s (10 atoms, 1,400 k-points) to 4.3 min (50 atoms, 100 k-points, cell with vacuum) on 16 vCPUs (AMD EPYC), summing to 17 min.", "r²SCAN single point with band energies, 3 runs (cell with vacuum): from 4.8 min (60 atoms, 12 k-points, bands at 18 k-points) to 14 min (100 atoms, 9 k-points, bands at 16 k-points) on 16 vCPUs (AMD EPYC), summing to 28 min.", "r²SCAN single point with band energies (10 atoms, 75 k-points, bands at 1 k-point): 2 s on 4 vCPUs (AMD EPYC).", "HSE06 single point, 3 runs: from 16 s (10 atoms, 75 k-points) to 68 min (60 atoms, 4 k-points, cell with vacuum) on 16 vCPUs, summing to 79 min.", "HSE06 single point, unfinished (60 atoms, 4 k-points, cell with vacuum): 5.0 h on 16 vCPUs (AMD EPYC).", "Together these used 128 vCPU-hours.", "These runs were for 4 cuts of its faces together."]}}